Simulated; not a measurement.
{"formula": "HgBeSe2", "space_group": "I-42d", "property": "quasiparticle band gap", "method": {"name": "G₀W₀ from r²SCAN, without phonons or spin–orbit coupling, but for the values that name the coupling", "program": "dft", "known_error": "In our tests on 16 semiconductors with heavy atoms, none an oxide, G₀W₀ from r²SCAN missed the measured band gap by 0.2 eV on average without spin–orbit coupling, and by 0.13 with it."}, "notes": ["For the gap with spin–orbit coupling, each band edge is moved as the coupling moves it in r²SCAN.", "The DFT code gives the quasiparticle levels, and our own scripts extrapolate them in plane waves and k-points and interpolate them onto a denser mesh of k-points."], "structure": {"cell": {"a": 5.743, "c": 10.849}, "sites": [["Hg", "4a", 0, 0, 0], ["Be", "4b", 0, 0, 0.5], ["Se", "8d", 0.3128, 0.25, 0.125]], "relaxed_in": "r²SCAN", "starting_structure": "a calculated one from the Alexandria database"}, "values": {"band_gap_eV": 2.08, "gap_type": "direct", "valence_top_at": "Γ", "conduction_bottom_at": "Γ", "least_direct_gap_eV": 2.08, "numerical_error_eV": 0.06, "quasiparticle_weight_at_valence_top": 0.77, "quasiparticle_weight_at_conduction_bottom": 0.8, "gap_between_the_same_states_in_r²SCAN_eV": 1.37, "gap_between_the_same_states_with_bare_exchange_eV": 7.0, "band_gap_with_spin_orbit_eV": 2.0, "least_direct_gap_with_spin_orbit_eV": 2.0}, "ground_state": {"method": "r²SCAN", "program": "dft", "energy_above_hull_meV_per_atom": 30, "band_gap_eV": 1.37, "band_gap_with_spin_orbit_eV": 1.29, "magnetic_order": "none"}, "notes_on_the_results": {"notes": ["On 75 k-points, with the screening and the empty bands cut off at 100 eV, G₀W₀'s gap is an unconverged 2.00 eV. Extrapolating the mesh, from 32 and 75 points, changes that by +0.02 eV. Extrapolating the basis, by runs with harder PAW files and cutoffs of up to 260 eV on a coarser mesh, and by a remainder that is fitted to higher cutoffs in small cells, changes it by +0.06 eV. The numerical error is about ±0.06 eV, mostly from the basis."]}, "run_times": {"this_property": ["G₀W₀@r²SCAN quasiparticle energies with their ground state, 5 runs (8 atoms): from 8 s (4 k-points, 460 bands, 100 eV screening cutoff) to 62 s (4 k-points, 1,759 bands, 260 eV screening cutoff) on 4 vCPUs (Intel Xeon), summing to 2.5 min.", "G₀W₀@r²SCAN quasiparticle energies with their ground state (8 atoms, 75 k-points, 460 bands, 100 eV screening cutoff): 16 s on 16 vCPUs (Intel Xeon).", "r²SCAN single point with band energies, 2 runs (8 atoms, 75 k-points): 6 s (bands at 1 k-point) and 7 s (bands at 15 k-points) on 4 vCPUs (Intel Xeon).", "r²SCAN+SOC single point with band energies (8 atoms, 75 k-points, with a search for the band edges over many further k-points): 7 s on 16 vCPUs (AMD EPYC).", "Together these used 17 vCPU-minutes."]}}